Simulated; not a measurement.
{"formula": "CoVO4", "space_group": "C2/m", "property": "band gap", "method": {"name": "HSE06, without phonons or spin–orbit coupling, but for the values that name the coupling", "program": "dft", "known_error": "In our tests on eight compounds of Cr, Fe, Co or Ni without moments, HSE06's gap was always wider than the measured one, by 0.5 to 2.3 eV, about as much as it lay above plain r²SCAN's."}, "notes": ["If this gap lies between the filled and the empty d levels of Co, HSE06 may overstate it, since in pyrite it sets such levels over 1 eV farther apart than GW does (Zhang and Jiang, 2021, Front. Chem. 9, 747972).", "HSE06's band edges were sought on its k-mesh, at points where the ground state's bands lie at or near their edges, and where its own levels pointed to a narrower gap. So a place that symmetry doesn't fix is usually taken from those bands, and is only rough.", "Coordinates of k are in the reciprocal axes of the conventional cell."], "structure": {"cell": {"a": 11.616, "b": 3.671, "c": 6.273, "beta": 107.87}, "sites": [["Co", "4i", 0.2071, 0, 0.3221], ["V", "4i", 0.1023, 0, 0.7349], ["O", "4i", 0.0506, 0, 0.3465], ["O", "4i", 0.147, 0, 0.0087], ["O", "4i", 0.2604, 0, 0.6405], ["O", "4i", 0.3673, 0, 0.3121]], "relaxed_in": "r²SCAN+U (U = 2.3 eV on Co and 1 eV on V)", "starting_structure": "a calculated one from the Alexandria database"}, "values": {"band_gap_eV": 3.27, "gap_type": "indirect, but nearly direct", "valence_top_at": "near k = (0.44, 0.39, 0.19)", "conduction_bottom_at": "near k = (0.68, 0.36, 0.18)", "least_direct_gap_eV": 3.29, "least_direct_gap_at": "near k = (0.55, 0.38, 0.22)", "band_gap_with_spin_orbit_eV": 3.27}, "ground_state": {"method": "r²SCAN+U", "program": "dft", "energy_above_hull_meV_per_atom": 38, "band_gap_eV": 2.13, "magnetic_order": "none"}, "notes_on_the_results": {"notes": ["At their nearest, the two edges' k-points lie 0.14 Å⁻¹ apart.", "Spin–orbit coupling doesn't change the gap in r²SCAN on this structure, and so is taken not to change HSE06's."]}, "run_times": {"this_property": ["HSE06 single point with band energies (12 atoms, 72 k-points, bands at 7 k-points): 17 s on 16 vCPUs (AMD EPYC).", "r²SCAN single point, 2 runs (12 atoms): 5 s (72 k-points) and 16 s (288 k-points) on 4 vCPUs (AMD EPYC).", "r²SCAN single point with band energies (12 atoms, 72 k-points, bands at 143 k-points): 10 s on 16 vCPUs (AMD EPYC).", "r²SCAN single point with band energies, 2 runs (12 atoms, 72 k-points): 8 s (bands at 43 k-points) and 9 s (bands at 26 k-points) on 4 vCPUs (AMD EPYC).", "r²SCAN+SOC single point with band energies (12 atoms, 72 k-points, with a search for the band edges over many further k-points): 10 s on 16 vCPUs (AMD EPYC).", "Together these used 12 vCPU-minutes.", "Of these, the runs added for a hybrid functional (methods run: HSE06) used 4.5 vCPU-minutes.", "Of these, the runs added for a study of the band edges with spin–orbit coupling (methods run: r²SCAN, r²SCAN+SOC) used 7.9 vCPU-minutes.", "A calculation may also rest on runs that weren't added for it."]}}